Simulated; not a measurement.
{"formula": "Y2Au3InAl4", "space_group": "P-4m2", "property": "Mössbauer parameters", "of": {"nucleus": "197Au"}, "method": {"name": "r²SCAN", "program": "dft", "known_error": "Those of linear gold(I) were 11 to 38% too small, and those of square-planar gold(III) up to 1.9 mm/s off, most of all where the measured one is near zero."}, "notes": ["Spin–orbit coupling is left out, which can move the gradients at and beside Au and In. In our tests it moved some heavy elements' by next to nothing, and Bi's in Bi₂Se₃ by over half.", "The line was fitted to shifts from −1.47 to +2.45 mm/s, so one outside that range may be further off."], "caution": "Some of these results are doubtful; see the notes after them.", "structure": {"cell": {"a": 4.27, "c": 10.965}, "sites": [["Y", "2g", 0, 0.5, 0.2573], ["Au", "1a", 0, 0, 0], ["Au", "2g", 0, 0.5, 0.6299], ["In", "1b", 0.5, 0.5, 0], ["Al", "1c", 0.5, 0.5, 0.5], ["Al", "1d", 0, 0, 0.5], ["Al", "2g", 0, 0.5, 0.8514]], "relaxed_in": "r²SCAN", "starting_structure": "a calculated one from the Alexandria database"}, "values": {"sites": {"Au1": {"isomer_shift_mm_per_s": null, "quadrupole_splitting_mm_per_s": -1.47, "Vzz_1e21_V_per_m2": -13.8, "asymmetry": 0, "Vzz_axis": "along c"}, "Au2": {"isomer_shift_mm_per_s": null, "quadrupole_splitting_mm_per_s": 0.52, "Vzz_1e21_V_per_m2": 4.92, "asymmetry": 0.12, "Vzz_axis": "along c (towards a neighbouring Al)"}}}, "ground_state": {"method": "r²SCAN", "program": "dft", "energy_above_hull_meV_per_atom": 21, "magnetic_order": "none"}, "notes_on_the_results": {"notes": ["The parameters are for atoms at rest. Velocities are for the γ ray of 77.3 keV. The splitting has the sign of eQVzz, for the ground level's tabulated quadrupole moment Q of +547 mb (Stone, IAEA, INDC(NDS)-0833, 2021). A site's number counts its element's sites in the structure's order.", "At Au1 the isomer shift comes out as +3.31 mm/s.", "At Au2 the isomer shift comes out as +5.40 mm/s.", "At Au2, a coarser mesh of k-points changes the quadrupole splitting by 0.03 mm/s.", "By Löwdin's projections in the DFT code, Au1's d orbitals hold 9.58 electrons, and dxy + dx²−y² − (dxz + dyz)/2 − dz² is +0.02, with z along the axis of Vzz; Au2's d orbitals hold 9.53 electrons, and dxy + dx²−y² − (dxz + dyz)/2 − dz² is +0.02, with z along the axis of Vzz. These counts move charge from anions to cations, so they compare only between sites with like neighbours, and to about 0.03 electron. A positive imbalance makes Vzz more positive, but uneven p orbitals, which aren't counted, often outweigh it.", "The isomer shift is against a source in Pt, from the density at the nucleus by a straight line that is fitted to the measured shifts of 12 sites. It misses those by nearly a fifth of their range, so the shift isn't given as a value."]}, "run_times": {"this_property": ["r²SCAN single point with electric field gradients (10 atoms, 1,960 k-points): 2.6 min on 4 vCPUs (Intel Xeon).", "r²SCAN single point with electric field gradients on a coarser k-mesh as a check (10 atoms, 968 k-points): 72 s on 4 vCPUs (Intel Xeon).", "r²SCAN single point (10 atoms, 432 k-points): 23 s on 4 vCPUs (AMD EPYC).", "Together these used 17 vCPU-minutes."]}}